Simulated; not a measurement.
{"formula": "BaMg2Sb2", "space_group": "P-3m1", "property": "point defect", "of": {"defect": "O on Sb's site"}, "method": {"name": "r²SCAN+rVV10 supercell at one k-point, searched from several starting structures in PBEsol, corrected for its size, and set against HSE06's band edges", "program": "VASP 6.6.1, with our DFT code for the band edges and the permittivity, and pydefect 0.10.1 for the correction"}, "notes": ["Charges from +1 to −1 were calculated, in a supercell of 50 atoms whose images lie 11.6 Å apart. There, at one mean-value k-point, away from Γ, VASP relaxed eleven defect structures with PBEsol, and then, with r²SCAN+rVV10, the best at each charge that the defect held. A relaxation stops, often at its first step in the second functional, once it is predicted to gain under 4 meV more in the first or 8 meV in the second, and that gain is counted. One that runs out of steps may have up to 50 meV left. The size correction (after Kumagai and Oba) uses a static permittivity of 13.7 to 15.5 by axis.", "O₂ is taken as no richer than at 1000 K and 1 bar, and all else is at 0 K.", "The remaining notes are on the crystal's structure and ground state.", "Without spin–orbit coupling, a narrow gap in r²SCAN+rVV10 of a compound of Sb, Te, Hg or Tl can be too wide as well as too narrow.", "With spin–orbit coupling a gap in r²SCAN+rVV10 is usually too narrow, so it needn't be nearer the real one than the gap without."], "caution": "Some of these results are doubtful; see the notes after them.", "structure": {"cell": {"a": 4.773, "c": 8.145}, "sites": [["Ba", "1a", 0, 0, 0], ["Mg", "2d", "1/3", "2/3", 0.3764], ["Sb", "2d", "1/3", "2/3", 0.7316]], "relaxed_in": "r²SCAN+rVV10", "starting_structure": "a measured one from the Crystallography Open Database"}, "values": {"host_band_gap_eV": 1.36, "stable_charges": [1, 0, -1], "transition_levels": [{"charges": "+1/0", "above_valence_band_eV": 0.85, "below_conduction_band_eV": 0.51}, {"charges": "0/-1", "above_valence_band_eV": 1.32, "below_conduction_band_eV": 0.04}], "formation_energy_with_fermi_level_at_valence_band_top_eV": {"+1": 1.98, "0": 2.83, "-1": 4.15}, "formation_energy_with_fermi_level_in_mid_gap_eV": 2.66, "growth_for_these_energies": {"favours_the_defect": "most", "chemical_potentials_from_elements_at_0_K_eV": {"O": -6.05, "Sb": -1.88}, "in_equilibrium_with": ["elemental Mg", "solid MgO from the Materials Project", "solid Ba₂MgSb₂ (structure by analogy)"]}, "unpaired_electrons": {"+1": 0, "0": 1, "-1": 0}, "capture_of_a_carrier": {"charge_before": 0, "captures": "hole", "zero_phonon_line_eV": 0.85, "relaxation_energy_eV": 0.29, "mean_phonon_energy_meV": 34, "huang_rhys_factor": 8.4, "classical_barrier_to_nonradiative_capture_eV": 0.28, "emission_peak_if_radiative_eV": 0.57, "emission_width_at_300_K_eV": 0.31}}, "ground_state": {"method": "r²SCAN+rVV10", "program": "our DFT code", "energy_above_hull_meV_per_atom": 0, "magnetic_order": "none"}, "notes_on_the_results": {"notes": ["Aligned by the mean electrostatic potential, HSE06's valence-band top lies 0.17 eV below r²SCAN+rVV10's, and its conduction-band bottom 0.09 eV above r²SCAN+rVV10's, whose gap is 1.10 eV with the supercell's settings. These values leave out spin–orbit coupling, which narrows the ground state's gap by 0.21 eV. Unless it is said below, a deep level stays put while those edges move, so its depth changes by that edge's shift.", "At a charge of +1, it has 4 Mg at 2.04 to 2.15 Å, where Sb had 4 Mg at 2.89 Å and 3 Ba at 3.52 Å (of which 3 Ba are now 4.44 Å away), and lies 1.1 Å off the site. At a charge of 0, with one unpaired electron and 54% of the atoms' spin on one O and three Ba, it has 4 Mg at 2.00 to 2.09 Å, where Sb had 4 Mg at 2.89 Å and 3 Ba at 3.52 Å (of which 3 Ba are now 4.46 to 4.48 Å away), and lies 1.2 Å off the site, and 3 Mg atoms have moved 0.7 Å towards the defect's site. At a charge of −1, it has 4 Mg at 1.97 to 2.05 Å, where Sb had 4 Mg at 2.89 Å and 3 Ba at 3.52 Å (of which 3 Ba are now 4.46 to 4.53 Å away), and lies 1.3 Å off the site, and 3 Mg atoms have moved 0.7 to 0.8 Å towards the defect's site.", "At a charge of 0 the defect can capture a hole from the valence-band top, which frees 0.85 eV. The atoms then move, by 2.1 amu^½ Å in mass-weighted distance, and give 0.29 eV to phonons, so the emission peaks at 0.57 eV. Of that relaxation, 0.07 eV is the correction for the cell's size, mostly for the ions' polarisation beyond it. The motion and its forces are only those within the cell. By the forces that set off that motion, the phonons' mean energy is 34 meV, and so the Huang–Rhys factor is 8.4. That makes the band 0.23 eV wide at half its height in the cold, and 0.31 eV at 300 K. The two states' parabolas cross 0.28 eV up, which is the classical barrier to capture without light. Any error in HSE06's gap passes into these energies. Stiff modes rule the phonons' mean energy, so the Huang–Rhys factor is a lower bound. In our tests in GaN, this method's emission peaks were 0.15 to 0.9 eV too low.", "The level (0/−1) lies inside r²SCAN's own conduction band, and would leave the gap if it moved with that edge to HSE06's. The level (0/−1) lies so near the conduction-band bottom that the charge −1 may not be stable. Only the nearest neighbours are listed, so longer bonds may be left out.", "The remaining notes are on the crystal's structure and ground state.", "Learned potentials relaxed some other structures of this formula and put them higher, and DFT didn't calculate them, so one may still be lower."], "on_the_method": {"known_error": "Twenty donors' levels were 0.15 eV from measured ones on average, but the seven deeper than 0.1 eV were 0.4 off and the worst 1.4; formation energies were 0.5 eV off for Schottky and Frenkel pairs, nearly all in halides, and a like calculation of neutral oxygen vacancies was 0.8 eV off."}}, "run_times": {"this_property": ["Our DFT code, r²SCAN single point, 2 runs (5 atoms): 6 s (75 k-points) and 9 s (288 k-points) on 4 vCPUs.", "Our DFT code, r²SCAN single point with band energies, 3 runs (5 atoms, 75 k-points): from 7 s (bands at 18 k-points) to 12 s (bands at 68 k-points) on 4 vCPUs (AMD EPYC), summing to 30 s.", "Our DFT code, HSE06 single point with band energies (5 atoms, 144 k-points, bands at 2 k-points): 50 s on 16 vCPUs (AMD EPYC).", "Our DFT code, r²SCAN single point with band energies (5 atoms, 144 k-points, bands at 4 k-points): 7 s on 4 vCPUs (AMD EPYC).", "Our DFT code, r²SCAN DFPT Γ-point phonons, permittivity and Born charges with their ground state (5 atoms, 144 k-points, 405-point k-mesh for the density and further k-points of its own for the field's response): 33 s on 16 vCPUs (AMD EPYC).", "pydefect, finite-size charge corrections, 12 runs: 2 to 3 s each on 4 vCPUs, summing to 25 s.", "Its runs, timed or not, include those on the perfect crystal, and any on an element, but not those behind its hull of competing phases."]}}